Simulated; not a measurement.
{"formula": "V4WMn", "space_group": "P2/m", "property": "relaxed structure and formation energy", "method": {"name": "r²SCAN", "program": "dft", "known_error": "On magnetic metals in our tests, it missed measured formation enthalpies by 0.08 eV per atom and volumes by 2% on average. Its competing phases and elements may have used any of our builds. Put on one zero, their energies agreed within 0.13 meV per atom in nine of ten, but about one magnetic run in fifty ended in another state."}, "notes": ["A learned potential took the relaxation's first steps, and DFT finished it. No distortion of lower symmetry was looked for, except any that an order of spins or orbitals brings, so the crystal may be unstable against one.", "The values with spin–orbit coupling rest on a further run, with no atom moved and the spins started along c. All the others leave it out.", "The hull is built from a list of measured and predicted phases of these elements, in the same method. Most of those were relaxed by a learned potential and then loosely by DFT, which in a few left the potential's cell as it was.", "In our tests the cohesive energies of 22 transition metals missed by 0.4 eV per atom on average, and a compound carries its elements' errors in proportion.", "The states at the Fermi level are averaged over about 0.1 eV.", "A label such as V1 counts that element's sites, in the structure's order.", "The formation energy is relative to bcc V, bcc W and antiferromagnetic δ-Mn (lower in r²SCAN than its usual form).", "Our list of phases has no other structure of this formula, so none was compared.", "r²SCAN can give a metal moments that are too large, or that the real one lacks, and can choose the wrong order."], "structure": {"cell": {"a": 2.656, "b": 4.169, "c": 7.369, "beta": 89.26}, "sites": [["V", "2m", 0.3351, 0, 0.3387], ["V", "2n", 0.3322, 0.5, 0.8284], ["W", "1a", 0, 0, 0], ["Mn", "1f", 0, 0.5, 0.5]], "relaxed_in": "r²SCAN", "before_relaxation": {"source": "a calculated one from the Alexandria database", "space_group": "P2/m", "cell": {"a": 2.668, "b": 4.158, "c": 7.239, "beta": 90.19}, "sites": [["V", "2m", 0.3289, 0, 0.3436], ["V", "2n", 0.3254, 0.5, 0.8206], ["W", "1a", 0, 0, 0], ["Mn", "1f", 0, 0.5, 0.5]]}}, "values": {"formation_energy_eV_per_atom": -0.063, "energy_above_hull_meV_per_atom": 44, "cohesive_energy_eV_per_atom": 5.04, "band_gap_eV": 0.0, "states_at_fermi_level_per_eV_per_atom": 0.83, "unenhanced_sommerfeld_coefficient_mJ_per_K2_per_mol_of_atoms": 1.96, "density_g_per_cm3": 9.01, "volume_Å3_per_atom": 13.6, "magnetic_order": "antiferromagnetic", "kind_of_order_is_decided_in_this_method": true, "net_moment_μB_per_formula_unit": 0.0, "formation_energy_with_spin_orbit_eV_per_atom": -0.058, "band_gap_with_spin_orbit_eV": 0.0, "states_at_fermi_level_with_spin_orbit_per_eV_per_atom": 0.84, "dimensions_of_bonding": 3, "is_polar": false, "nearest_neighbours_Å": {"V–V": 2.54, "V–Mn": 2.55, "V–W": 2.59}, "neighbours": {"V1": "8 V at 2.54 to 3.01 Å, 4 Mn (2 at 2.55 and 2 at 2.99 Å) and 2 W at 2.66 and 3.04 Å", "V2": "8 V at 2.57 to 3.06 Å, 2 Mn at 2.59 and 2.98 Å and 4 W (2 at 2.59 and 2 at 3.02 Å)", "W": "12 V (6 at 2.59 to 2.66 and 6 at 3.02 to 3.04 Å) and 2 W at 2.66 Å", "Mn": "12 V (6 at 2.55 to 2.59 and 6 at 2.98 to 2.99 Å) and 2 Mn at 2.66 Å"}, "lowest_mixture_of_other_formulas": [{"formula": "V2W", "space_group": "P-3m1", "share_of_atoms": 0.429, "formation_energy_eV_per_atom": -0.06, "structure_is_from": "Alexandria"}, {"formula": "VMn", "space_group": "Pm-3m", "share_of_atoms": 0.333, "formation_energy_eV_per_atom": -0.224, "structure_is_from": "the Materials Project"}, {"formula": "V9W", "space_group": "P2_1/m", "share_of_atoms": 0.238, "formation_energy_eV_per_atom": -0.027, "structure_is_by_analogy": true}], "energy_above_that_mixture_meV_per_atom": 44}, "run_times": {"relaxation_and_ground_state": ["The learned potential PET-OMat, first guess at the structure, which DFT may not use (6 atoms): 7 s on 4 vCPUs (AMD EPYC).", "r²SCAN single point, 4 runs (6 atoms, spin-polarised): from 30 s (112 k-points) to 80 s (576 k-points, light settings) on 4 vCPUs (AMD EPYC), summing to 4.2 min.", "r²SCAN single point, 7 runs (spin-polarised, light settings): from 59 s (12 atoms, 288 k-points) to 97 s (12 atoms, 264 k-points) on 16 vCPUs (AMD EPYC), summing to 9.1 min.", "r²SCAN relaxation, 8 runs (spin-polarised): from 17 s (6 atoms, 462 k-points, 7 steps) to 54 s (12 atoms, 560 k-points, 6 steps) on 16 vCPUs (AMD EPYC), summing to 3.5 min.", "r²SCAN single point, 20 runs (6 atoms, light settings): from 13 s (528 k-points) to 38 s (528 k-points, spin-polarised) on 4 vCPUs (AMD EPYC), summing to 8.4 min.", "r²SCAN single point, 29 runs (spin-polarised): from 11 s (12 atoms, 264 k-points, light settings) to 40 s (12 atoms, 288 k-points, light settings) on 16 vCPUs (AMD EPYC), summing to 9.4 min.", "r²SCAN single point with band energies (12 atoms, 560 k-points, bands at 387 k-points, spin-polarised): 48 s on 16 vCPUs (AMD EPYC).", "r²SCAN single point with density of states (12 atoms, 120 k-points, 960-point k-mesh for the density of states, spin-polarised): 24 s on 16 vCPUs (AMD EPYC).", "r²SCAN+SOC single point with density of states (12 atoms, 120 k-points, 960-point k-mesh for the density of states): 50 s on 16 vCPUs (AMD EPYC).", "Together these used 7.3 vCPU-hours."]}}